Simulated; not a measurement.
{"formula": "LaAg3Ga2", "space_group": "C2/m", "property": "orbital make-up of the electronic states", "method": {"name": "r²SCAN, with Löwdin's projections of the states", "program": "our DFT code", "known_error": "In our tests on 61 crystals, our DFT code and VASP agreed within 0.05 eV on a centre and 1 point on a share nine times in ten, but another choice of orbitals often changes a share by 10 to 60% of itself, and typically moves a centre by 0.1 eV, or by 0.3 for an early metal's d and 0.7 for a metal's p."}, "notes": ["Our DFT code projects the states on free atoms' orbitals, made orthogonal by Löwdin's method, and our own script averages over energy, so counts and shares are approximate.", "A shell's centre is the mean energy of the middle 80% of its filled states, over all its element's atoms, and its marks are the means around their 10% and 90% points. Its count includes its share of the bonds, so a formally empty shell has one too.", "Energies are from the Fermi level, and states are counted down to −12 eV, or −17 for La 5d, Ga 4s and Ga 4p. A shell may have gaps between its marks, so its centre is a mean and needn't be a level. Weight in a distant band can pull a mark far out, and the centre too.", "Densities of states are of both spins, and are converged to about 5%, except beside narrow peaks and in dips. Those at the Fermi level are averaged over about 0.1 eV, so beside a steep edge they take in its tail.", "The rest of the states lies in shells that aren't named, such as most elements' outer s, or in no orbital, as between the atoms. Most metals' empty p shells aren't projected on, so their neighbours' counts and shares take in part of that weight.", "The d shell of La is wide enough to take in part of the neighbours' states, so its weight in the filled states and at the Fermi level can be too high.", "The f shell of La is empty in the free atom, so its count is mixed in from other states, and its weight in the filled states and at the Fermi level depends much on the projection."], "values": {"filled_shells": {"La 5d": {"electrons_per_atom": 2.1, "centre_eV": -2.0, "lower_mark_eV": -6.3, "upper_mark_eV": -0.2}, "La 4f": {"electrons_per_atom": 0.1, "centre_eV": -1.51, "lower_mark_eV": -5.3, "upper_mark_eV": -0.1}, "Ag 4d": {"electrons_per_atom": 9.8, "centre_eV": -5.02, "lower_mark_eV": -6.1, "upper_mark_eV": -4.0}, "Ga 4s": {"electrons_per_atom": 1.3, "centre_eV": -6.51, "lower_mark_eV": -8.4, "upper_mark_eV": -2.0}, "Ga 4p": {"electrons_per_atom": 2.5, "centre_eV": -2.41, "lower_mark_eV": -6.0, "upper_mark_eV": -0.3}}, "states_at_the_fermi_level_per_eV_per_atom": 0.53, "mean_states_per_eV_per_atom_in_ranges_from_the_fermi_level": {"−1.5 to 0 eV": 0.48, "−0.3 to 0 eV": 0.54, "0 to 0.3 eV": 0.54, "0 to 1.5 eV": 0.39}, "shares_at_the_fermi_level_percent": {"Ga 4p": 43, "La 5d": 33, "Ag 4d": 8, "La 4f": 3, "Ga 4s": 3, "the rest": 11}, "states_at_the_fermi_level_per_eV_per_atom_of_its_element": {"La 5d": 1.04, "La 4f": 0.1, "Ag 4d": 0.083, "Ga 4s": 0.043, "Ga 4p": 0.69}}, "structure": {"cell": {"a": 16.602, "b": 4.316, "c": 7.725, "beta": 116.24}, "sites": [["La", "4i", 0.1495, 0, 0.0684], ["Ag", "4i", 0.0403, 0, 0.3749], ["Ag", "4i", 0.3155, 0, 0.556], ["Ag", "4i", 0.4032, 0, 0.3164], ["Ga", "4i", 0.1967, 0, 0.6993], ["Ga", "4i", 0.4816, 0, 0.8296]], "relaxed_in": "r²SCAN", "starting_structure": "a calculated one from the Alexandria database"}, "ground_state": {"method": "r²SCAN", "program": "our DFT code", "energy_above_hull_meV_per_atom": 81, "magnetic_order": "none"}, "notes_on_the_results": {"notes": ["Within 1.5 eV of the Fermi level the density of states, per eV and atom and averaged over about 0.1 eV, is highest (0.54) at −0.05 eV. Within 1.5 eV of the Fermi level it is lowest (0.30) at +1.30 eV."]}, "run_times": {"this_property": ["Our DFT code, r²SCAN single point with density of states (12 atoms, 405 k-points, 2,560-point k-mesh for the density of states): 2.7 min on 16 vCPUs (Intel Xeon)."]}}